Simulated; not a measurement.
{"formula": "SrHf4(PO4)6", "space_group": "R-3", "property": "spin–orbit splittings at the band edges", "method": {"name": "r²SCAN with spin–orbit coupling", "program": "dft", "known_error": "In our tests on 11 semiconductors with no atom heavier than tellurium, r²SCAN's split-off energies were typically 5% under the measured ones (in Carrier and Wei, arXiv:cond-mat/0403409), while its gaps are usually too narrow, and its spin splittings have had only one test against measurement (Sakano et al., arXiv:1205.3005)."}, "notes": ["The bands, and so the gap, were made self-consistent with spin–orbit coupling, with no atom moved.", "The crystal has an inversion, which with time reversal keeps every level twofold, so no band's spins are split.", "Coordinates of k are in the reciprocal axes of the conventional cell.", "The remaining notes are on the crystal's structure and ground state.", "The gap in r²SCAN is typically 20 to 30% too narrow, by our tests."], "structure": {"cell": {"a": 8.682, "c": 23.375}, "sites": [["Sr", "3a", 0, 0, 0], ["Hf", "6c", 0, 0, 0.1493], ["Hf", "6c", 0, 0, 0.355], ["P", "18f", 0.007, 0.2901, 0.748], ["O", "18f", 0.0045, 0.1833, 0.0886], ["O", "18f", 0.0059, 0.8095, 0.1966], ["O", "18f", 0.0584, 0.2193, 0.4024], ["O", "18f", 0.0669, 0.219, 0.6979]], "relaxed_in": "r²SCAN", "starting_structure": "a guess, made by putting other elements into another crystal's structure, and relaxing or resizing it with learned potentials"}, "values": {"r²SCAN_gap_without_the_coupling_eV": 5.84, "r²SCAN_gap_with_the_coupling_eV": 5.82, "valence_top_at": "zone-boundary point k = (0, 0.5, 1)", "conduction_bottom_at": "near k = (0, 0, 0.75)", "valence_spin_splitting_meV": 0, "valence_spin_splitting_coefficient_α_eV_Å": 0, "conduction_spin_splitting_meV": 0, "conduction_spin_splitting_coefficient_α_eV_Å": 0}, "ground_state": {"method": "r²SCAN", "program": "dft", "energy_above_hull_meV_per_atom": 0, "magnetic_order": "none"}, "notes_on_the_results": {"notes": ["Without the coupling, neither edge is a threefold level that lies clear of the other bands, so no split-off energy is given."]}, "run_times": {"this_property": ["r²SCAN+SOC single point with band energies (35 atoms, 25 k-points, with a search for the band edges over many further k-points): 42 s on 16 vCPUs (AMD EPYC)."]}}